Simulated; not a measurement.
{"formula": "PbSc2Te4", "space_group": "Cmcm", "property": "orbital make-up of the electronic states", "method": {"name": "r²SCAN+rVV10, with Löwdin's projections of the states", "program": "our DFT code", "known_error": "In our tests on 61 crystals, our DFT code and VASP agreed within 0.05 eV on a centre and 1 point on a share nine times in ten, but another choice of orbitals often changes a share by 10 to 60% of itself, and typically moves a centre by 0.1 eV, or by 0.3 for an early metal's d and 0.7 for a metal's p."}, "notes": ["Our DFT code projects the states on free atoms' orbitals, made orthogonal by Löwdin's method, and our own script averages over energy, so counts and shares are approximate.", "A shell's centre is the mean energy of the middle 80% of its filled states, over all its element's atoms, and its marks are the means around their 10% and 90% points. Its count includes its share of the bonds, so a formally empty shell has one too.", "Energies are from the valence-band top, and states are counted down to −17 eV. A shell may have gaps between its marks, so its centre is a mean and needn't be a level. Weight in a distant band can pull a mark far out, and the centre too.", "The shares of the highest filled and the lowest empty state are means over any states that are degenerate with them. Those within 0.3 eV can differ, since a flatter band nearby can outweigh that state.", "The rest of the states lies in shells that aren't named, such as most elements' outer s, or in no orbital, as between the atoms. Most metals' empty p shells aren't projected on, so their neighbours' counts and shares take in part of that weight.", "The d shell of Sc is wide enough to take in part of the neighbours' states, so its weight in the filled states can be too high.", "These states are calculated without spin–orbit coupling, which would split Pb 6p and Te 5p.", "The remaining notes are on the crystal's structure and ground state.", "Without spin–orbit coupling, the gap in r²SCAN+rVV10 of a compound of Pb, Bi or Po can be far wider than the real one, as it is in PbTe and Bi₂Te₃.", "With spin–orbit coupling a gap in r²SCAN+rVV10 is usually too narrow, so it needn't be nearer the real one than the gap without."], "caution": "The crystal's structure or ground state is in some doubt; see the notes after the results.", "values": {"filled_shells": {"Pb 6s": {"electrons_per_atom": 2.0, "centre_eV": -7.9, "lower_mark_eV": -10.4, "upper_mark_eV": -2.7}, "Pb 6p": {"electrons_per_atom": 1.7, "centre_eV": null, "lower_mark_eV": null, "upper_mark_eV": -1.3}, "Sc 3d": {"electrons_per_atom": 1.7, "centre_eV": -2.45, "lower_mark_eV": null, "upper_mark_eV": -1.0}, "Te 5s": {"electrons_per_atom": 1.8, "centre_eV": -10.99, "lower_mark_eV": -11.6, "upper_mark_eV": -9.3}, "Te 5p": {"electrons_per_atom": 4.6, "centre_eV": -2.47, "lower_mark_eV": -4.1, "upper_mark_eV": -0.9}}, "shares_within_0.3_eV_of_the_valence_band_top_percent": {"Te 5p": 84, "Sc 3d": 7, "Pb 6s": 3, "Pb 6p": 3, "Te 5s": 1, "the rest": 2}, "shares_within_0.3_eV_of_the_conduction_band_bottom_percent": {"Sc 3d": 78, "Pb 6p": 8, "Te 5p": 7, "Te 5s": 1, "the rest": 6}, "shares_of_the_highest_filled_state_percent": {"Te 5p": 96, "Pb 6p": 2, "the rest": 2}, "shares_of_the_lowest_empty_state_percent": {"Sc 3d": 81, "Pb 6p": 8, "Te 5p": 4, "Te 5s": 1, "the rest": 6}}, "structure": {"cell": {"a": 4.209, "b": 13.868, "c": 14.55}, "sites": [["Pb", "4c", 0, 0.0995, 0.25], ["Sc", "8f", 0, 0.363, 0.0637], ["Te", "4a", 0, 0, 0], ["Te", "4c", 0, 0.4377, 0.25], ["Te", "8f", 0, 0.2703, 0.6147]], "relaxed_in": "r²SCAN+rVV10", "starting_structure": "a calculated one from the Alexandria database"}, "ground_state": {"method": "r²SCAN+rVV10", "program": "our DFT code", "energy_above_hull_meV_per_atom": 39, "magnetic_order": "none"}, "notes_on_the_results": {"notes": ["Part of Pb 6p lies far down, among the s bands, which pull its lower mark down to −11.0 eV, and can pull its centre too, which comes out at −3.84 eV, so neither is given as a value.", "Part of Sc 3d lies far down, among the s bands, which pull its lower mark down to −7.0 eV, so that isn't given as a value.", "The remaining notes are on the crystal's structure and ground state.", "Another structure of this formula, one built by analogy in space group Pnma, lies 17 meV per atom below the crystal."]}, "run_times": {"this_property": ["Our DFT code, r²SCAN+rVV10 single point with density of states (14 atoms, 147 k-points, 784-point k-mesh for the density of states): 87 s on 16 vCPUs (Intel Xeon)."]}}